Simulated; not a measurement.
{"step": "CH3CC* + O* → CH2CC* + OH*", "face": "Cu(111)", "about": "Part of a network of reactions for the thermal atomic layer deposition of Cu on itself. The slab was cut from the crystal at rev-vdW-DF2's lattice (a = 3.608 Å), and is 6.2 Å thick, with its lowest 50% of atoms held. In rev-vdW-DF2's tests of this slab with Cl, CO and an adatom, a finer k-mesh than the energies' moved an energy of adsorption by up to 0.02 eV (1.4%), a wider cell (where the site was the same) by 0.03 eV (2.2%), and more held layers by 0.04 eV (3.0%), where the percentages are of those energies' mean size.", "method": "Plane-wave PAW DFT in our DFT code. rev-vdW-DF2 made the structures and vibrations, from starts that learned potentials proposed, and r²SCAN+rVV10, optB88-vdW and RPBE are single points on those structures. optB88-vdW is close kin to rev-vdW-DF2, so their agreement shows little, and RPBE has no dispersion, so it binds large fragments too weakly. A star marks what is adsorbed. Each fragment is alone in its cell on a clean face, where a film that grows is crowded and rough. Energies are electronic, with no zero-point energy unless they say so. The slab is Cu64, with its lowest 32 atoms held, in a cell of 0.90 nm² by 25 Å, with a dipole correction. Its k-mesh is 2×2 shifted for structures and 4×4 shifted for energies, which are extrapolated from a Gaussian smearing of 0.2 eV. Each energy had a search for lower electronic states. rev-vdW-DF2's also tested for a magnet, and the other methods have spin only where it found one. Wavenumbers are with the slab held still, so by the reduced mass the stretch of a bond to one of its atoms is too low, by up to about half where that atom is much the lighter. Reactants and products are each at their lowest found, and apart, from runs that aren't among those timed here. Atoms count as bonded within 1.22 times the sum of their covalent radii plus 0.1 Å, and hollows of different stacking aren't told apart.", "search": "The learned potential PET-MAD began 18 scans and 40 guesses with the bonds half made, and refined the lowest, which it also tried at 24 other places. Another learned potential climbed from 32 copies of the lowest tops. DFT tried 3 of the lowest paths, and a lower one may exist. Moves between sites and conformers are taken to be faster than the step. One calculator jumped between all these structures, which is the likely cause of any warning on its trajectory's energy.", "known_errors": ["Against 15 barriers of small molecules on Ru, Rh, Ir and NiAl, derived from measurements (three are those of functionals that match molecular beams, one of them RPBE), the mean absolute error was 0.41 eV (46% of the mean size) in rev-vdW-DF2, 0.50 (55%) in r²SCAN+rVV10, 0.35 (39%) in optB88-vdW and 0.16 (18%) in RPBE. On average rev-vdW-DF2 put the 7 from the gas 0.56 eV (77%) too low, the 5 splittings on the surface 0.29 eV (31%) too low and the 3 recombinations 0.28 eV (22%) too high. In rev-vdW-DF2, 29 differences between them of over 0.2 eV (0.87 on average) were 58% off, and 86% had the right sign. So rev-vdW-DF2 missed our pass mark (0.2 eV and 25%, with differences under 50% off and 85% right in sign). RPBE met it. Trends between faces are barely tested. No measured case had a halogen, a precursor or a large ligand, or was on Mo or a silicide.", "A random 162 steps were searched again on PET-MAD alone, about three times as hard and from another seed. In rev-vdW-DF2 its top was over 0.1 eV lower (about 14% of a typical barrier) in 24, and that much higher in 11. Only 10 of the lower ones were converged saddles that lead to the products, and those were at most 0.5 eV lower.", "As a test of the program alone, VASP made r²SCAN+rVV10 single points on the same structures for 1099 steps of smaller fragments without spin. Its barriers differed from our DFT code's by a mean 0.004 eV (0.6% of their mean size), and by at most 0.03."], "outcome": "The top is a saddle that was converged on DFT's forces, with a negative curvature along its mode. DFT relaxations from its two sides gave the structures before and after it. Those could stop at 0.05 eV/Å, so either may be a shelf and no true minimum.", "top_above_the_reactants_eV": {"rev-vdW-DF2": 0.53, "r²SCAN+rVV10": 0.58, "optB88-vdW": 0.57, "RPBE": 0.64, "range": "0.11 eV, 19% of their mean size (0.05 eV without RPBE)"}, "reaction_energy_eV": {"rev-vdW-DF2": 0.11, "r²SCAN+rVV10": -0.05, "optB88-vdW": 0.18, "RPBE": 0.39, "range": "0.44 eV, 241% of their mean size (0.23 eV without RPBE)", "signs": "differ"}, "rates": {"about": "By transition-state theory, at kT/h over the highest in free energy of the top and the two sides, with no tunnelling, diffusion or count of equivalent paths. Where two fragments meet, a constant is per site, and is to be multiplied by both coverages. The adsorbate's atoms vibrate harmonically on a rigid slab, with imaginary modes and those under 50 cm⁻¹ raised to that, which understates the entropy of what is loosely bound.", "°C": [200, 300, 400], "forward": {"rev-vdW-DF2_zero_point_change_to_the_top_eV": -0.15, "rev-vdW-DF2_prefactor_over_the_top_at_300_°C_per_s": "6.0e+11", "log10_rate_constant_per_s": {"rev-vdW-DF2": [7.7, 8.5, 9.0], "r²SCAN+rVV10": [7.2, 8.0, 8.6], "optB88-vdW": [7.3, 8.1, 8.7], "RPBE": [6.6, 7.5, 8.2], "range": [1.1, 1.0, 0.8], "range_without_RPBE": [0.5, 0.5, 0.4]}}, "backward": {"rev-vdW-DF2_zero_point_change_to_the_top_eV": -0.11, "rev-vdW-DF2_prefactor_over_the_top_at_300_°C_per_s": "6.5e+12", "log10_rate_constant_per_s": {"rev-vdW-DF2": [9.6, 10.2, 10.6], "r²SCAN+rVV10": [7.3, 8.3, 9.0], "optB88-vdW": [9.9, 10.4, 10.8], "RPBE": [11.4, 11.7, 11.8], "range": [4.1, 3.4, 2.8], "range_without_RPBE": [2.6, 2.1, 1.8]}}}, "in_rev-vdW-DF2": {"apart": {"CH3CC*": "C to 3 Cu; C to 1 Cu", "O*": "O to 3 Cu", "CH2CC*": "C to 3 Cu; C to 2 Cu; C to 1 Cu", "OH*": "O to 3 Cu"}, "along_the_path": {"before": {"eV_against_the_top_on_the_structures_mesh": -0.62, "parting_C3–H5_Å": 1.1, "forming_H5–O7_Å": 2.29, "bonded": "C to 3 Cu; O to 3 Cu"}, "top": {"eV_against_the_top_on_the_structures_mesh": 0.0, "parting_C3–H5_Å": 1.46, "forming_H5–O7_Å": 1.18, "bonded": "C to 3 Cu; O to 3 Cu"}, "after": {"eV_against_the_top_on_the_structures_mesh": -0.22, "parting_C3–H5_Å": 2.9, "forming_H5–O7_Å": 0.97, "bonded": "C to 3 Cu; O to 3 Cu"}}, "at_the_top": {"bonds_to_the_slab_Å": {"C1–Cu(s)": [1.96, 2.01, 2.04], "O7–Cu(s)": [1.95, 1.97, 2.02]}, "own_bonds_Å": {"C1–C2": 1.28, "C2–C3": 1.38, "C3–H4": 1.1, "C3–H6": 1.1, "H5–O7": 1.18}, "bader_charge_e": -1.27, "bader_charges_e": {"C1": -0.36, "C2": -0.34, "C3": -0.08, "H4": 0.06, "H5": 0.44, "H6": 0.06, "O7": -1.05}, "work_function_eV": {"clean": 5.02, "with_it": 4.75}, "d_band_centre_of_the_bonded_atoms_when_clean_eV": -2.44, "largest_move_of_a_slab_atom_Å": 0.16, "wavenumbers_cm-1": "1178i 62 184 243 251 291 328 365 380 437 471 551 893 999 1054 1180 1252 1382 1877 2985 3052", "structure_Å": "C1 0.00 0.00 1.38; C2 0.43 0.77 2.30; C3 1.04 1.65 3.17; H4 0.42 2.48 3.54; H5 1.91 2.35 2.24; H6 1.70 1.21 3.93; O7 2.45 2.80 1.30; Cu(s) -1.30 -0.81 0.15; Cu(s) -0.08 1.49 -0.02; Cu(s) 1.26 -0.83 0.04; Cu(s) 2.55 1.36 -0.01; Cu(s) 1.20 3.69 0.06; Cu(s) 3.85 3.66 0.11"}}, "run_times": ["a search for a fragment's poses with the learned potential PET-MAD (70 atoms): 587 s on 16 vCPUs (Intel Xeon).", "a search for a step's saddles with the learned potential PET-MAD (71 atoms): 640 s on 16 vCPUs (AMD EPYC).", "rev-vdW-DF2 search for a saddle and its ends in our DFT code, with the learned potential PET-MAD choosing the steps (71 atoms): 1,653 s on 16 vCPUs (Intel Xeon).", "rev-vdW-DF2 relaxation of a slab in our DFT code (64 atoms): 33 s on 16 vCPUs (AMD EPYC).", "rev-vdW-DF2 single point on a slab in our DFT code, with a search for lower electronic states, 3 runs (64 to 71 atoms): 22 to 428 s each on 16 vCPUs (AMD EPYC, Intel Xeon).", "r²SCAN+rVV10 single point on a slab in our DFT code, with a search for lower electronic states, 2 runs (64 to 71 atoms): 168 to 210 s each on 16 vCPUs (AMD EPYC).", "optB88-vdW single point on a slab in our DFT code, with a search for lower electronic states, 2 runs (64 to 71 atoms): 73 to 199 s each on 16 vCPUs (Intel Xeon).", "RPBE single point on a slab in our DFT code, with a search for lower electronic states, 2 runs (64 to 71 atoms): 50 to 83 s each on 16 vCPUs (AMD EPYC, Intel Xeon).", "searches for saddles and their ends with a learned potential, and not DFT (71 atoms): 14 s on one shared H100.", "rev-vdW-DF2 force constants of an adsorbate by finite differences in our DFT code, 2 runs (71 atoms): 337 to 386 s each on 16 vCPUs (AMD EPYC, Intel Xeon)."]}